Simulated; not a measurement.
{"material": "amorphous As₂₄Se₇₆", "family": "selector and phase-change alloys", "design": {"base": "Se", "second": "As", "second_percent": 24, "third": null, "third_percent": 0, "fourth": null, "fourth_percent": 0}, "nominal_atomic_percent": {"As": 24.0, "Se": 76.0}, "method": "One cell of this glass, which learned potentials quenched from the melt and DFT then relaxed. One cell's values scatter about the glass's. The melts were cooled under a load, which was chosen to bring six trial glasses near their measured densities. So fast a quench leaves more disorder than a real glass has, and the composition may really crystallise or unmix. VASP then calculated the cells in r²SCAN+rVV10 at one k-point, without spin. A cell counts as relaxed if no force is over 0.15 eV/Å. A learned potential proposes how the ions follow a strain or a field, and directions in which it slides are pinned. That can leave one cell's modulus a fifth too high. The moduli are Voigt's averages, an upper bound. Neighbours are counted within 0.4 Å of the sum of their covalent radii but not across four-membered rings, and their means are over the atoms. The mean bond length averages each kind of bond's median. The formation energy is from the elements' crystals and molecules, whose runs had their own cutoff and k-meshes, with no correction. The electrons' responses are plain r²SCAN's. The spectrum is of independent electrons on a finer mesh, with the empty bands raised by HSE06's shift. Tauc's line is fitted where α is 100,000 to 400,000 per cm. The index is at 1550 nm, from that spectrum alone. The index leaves out the defects' absorption, below the Tauc gap or under 0.25 eV in r²SCAN. A nearly gapless cell's index can be a fifth from the others'.", "check_against_measurements": {"summary": "Against measurements on chalcogenide films and glasses, this method's mean error, and its root-mean-square error in a change, were: density 3% low and 4% (32 cases, and 1 with no value); Young's modulus 14% low and 20% (32 cases); index 7% high and 11% (18 cases); dielectric constant κ 4% high and 24% (8 cases, and 2 with no value); Tauc gap 22% low and 29% (27 cases). Over amorphous materials of all sorts, they were 1% high and 2% for 50 bond lengths, and 1% high and 13% for 53 coordination numbers. Between like materials the Tauc gap did no better than predicting no change. There were too few cases to judge dielectric constant κ. No formation energy or thermal conductivity was compared.", "properties": {"density": {"bar": "met", "least_change_taken_as_resolved": "10%"}, "Young's modulus": {"bar": "missed, with an error in a change of 20%, against a bar of 13% and 44% for predicting no change", "least_change_taken_as_resolved": "22%"}, "refractive index": {"bar": "missed, with an error in a change of 11%, against a bar of 3.5% and 22% for predicting no change", "least_change_taken_as_resolved": "13%"}, "mean bond length": {"bar": "missed, with an error in a change of 2.7% among films, against a bar of 2% and 22% for predicting no change", "least_change_taken_as_resolved": "4%"}, "mean coordination number": {"bar": "missed, with an error in a change of 13% (15% among films), against a bar of 10% and 69% for predicting no change", "least_change_taken_as_resolved": "17%"}}, "failed": {"Tauc gap, between like materials": "an error in a change of 29%, against a bar of 9% and 24% for predicting no change"}}, "atoms_in_the_cell": {"As": 24, "Se": 76}, "density_g_per_cm3": 4.253, "youngs_modulus_gpa": 12.179, "mean_coordination": 2.24, "mean_bond_length_angstrom": 2.398, "formation_energy_ev_per_atom": 0.014, "static_dielectric_constant": 8.759, "refractive_index": 2.688, "tauc_gap_ev": 1.545, "bulk_modulus_gpa": 10.171, "shear_modulus_gpa": 4.683, "electronic_dielectric_constant": 6.988, "hse06_gap_between_levels_at_gamma_ev": 1.791, "failures": [], "structure_from_the_learned_potential": {"cubic_cell_side_angstrom": 14.341, "positions_angstrom": {"As": [[5.808, 13.556, 14.055], [1.43, 10.559, 3.294], [8.761, 13.146, 1.433], [13.408, 3.401, 0.359], [6.74, 8.779, 8.515], [6.085, 6.686, 13.547], [8.818, 9.137, 12.386], [9.234, 1.062, 12.968], [3.886, 2.207, 13.11], [4.815, 3.321, 5.14], [9.645, 7.616, 1.738], [6.099, 12.047, 6.906], [5.186, 9.907, 13.802], [12.557, 9.467, 5.644], [0.908, 12.65, 12.955], [5.08, 13.727, 9.425], [12.517, 4.354, 6.908], [8.963, 6.027, 9.308], [7.253, 3.528, 12.959], [5.368, 5.423, 8.548], [12.168, 13.703, 12.472], [7.765, 0.503, 6.23], [0.757, 1.906, 3.057], [1.399, 4.457, 12.589]], "Se": [[8.09, 2.136, 0.435], [5.901, 1.882, 11.818], [6.795, 6.196, 3.525], [4.729, 3.678, 0.535], [1.916, 14.273, 3.758], [5.651, 1.528, 3.696], [1.709, 4.9, 8.842], [10.324, 10.018, 14.055], [7.459, 11.437, 2.469], [11.368, 1.045, 14.031], [3.93, 5.802, 14.244], [12.91, 11.507, 6.893], [1.274, 6.69, 11.637], [11.48, 8.032, 7.286], [6.757, 4.763, 5.355], [4.689, 12.24, 12.284], [6.533, 8.422, 0.84], [13.458, 6.956, 1.651], [5.156, 8.268, 11.996], [10.094, 0.844, 6.676], [2.097, 11.187, 1.029], [11.967, 1.592, 9.634], [9.261, 3.07, 11.632], [9.403, 3.895, 8.24], [13.977, 8.574, 14.32], [0.227, 12.604, 3.565], [13.502, 0.477, 8.101], [3.381, 13.924, 11.147], [3.935, 0.472, 0.453], [7.703, 12.441, 8.752], [13.177, 12.305, 14.152], [13.515, 7.41, 12.339], [1.142, 9.334, 8.447], [4.257, 7.675, 5.299], [0.871, 11.157, 6.984], [10.849, 12.765, 2.601], [10.45, 8.857, 10.644], [10.213, 12.251, 4.801], [4.394, 9.174, 3.484], [9.133, 6.756, 12.704], [11.394, 2.247, 3.116], [10.28, 0.162, 8.96], [1.271, 1.291, 8.428], [8.061, 7.137, 7.382], [5.317, 12.112, 1.654], [3.683, 4.401, 9.998], [4.199, 11.765, 8.352], [4.556, 7.673, 8.597], [9.535, 11.08, 7.993], [2.572, 6.092, 4.861], [11.626, 4.704, 3.428], [7.967, 1.606, 4.081], [1.608, 3.281, 7.143], [6.677, 2.113, 7.736], [10.243, 9.893, 4.989], [13.085, 1.391, 4.387], [2.013, 10.037, 10.494], [0.136, 10.687, 11.782], [11.753, 8.036, 2.919], [2.906, 9.299, 14.209], [3.523, 4.451, 3.466], [10.889, 6.628, 14.276], [9.345, 12.133, 13.639], [13.508, 4.892, 4.747], [0.232, 1.286, 0.805], [13.492, 3.634, 12.306], [6.58, 9.79, 6.336], [3.436, 11.086, 4.473], [8.572, 5.433, 2.133], [12.99, 6.436, 8.093], [6.878, 5.464, 10.434], [1.034, 4.85, 0.587], [14.314, 0.21, 11.784], [10.808, 11.062, 9.941], [4.581, 0.964, 7.679], [10.261, 4.641, 6.162]]}}, "structure_relaxed_by_dft": {"cubic_cell_side_angstrom": 14.495, "positions_angstrom": {"As": [[5.754, 13.717, 14.249], [1.379, 10.788, 3.294], [8.973, 13.2, 1.334], [13.501, 3.466, 0.396], [6.86, 8.876, 8.624], [6.043, 6.721, 13.72], [8.876, 9.21, 12.465], [9.29, 1.013, 13.122], [3.863, 2.271, 13.459], [4.897, 3.406, 5.155], [9.753, 7.642, 1.82], [6.293, 12.132, 6.944], [5.223, 9.992, 14.083], [12.683, 9.615, 5.761], [0.921, 12.805, 12.953], [5.187, 13.846, 9.558], [12.635, 4.479, 7.113], [9.075, 6.012, 9.453], [7.278, 3.517, 13.161], [5.478, 5.55, 8.677], [12.346, 13.97, 12.498], [7.815, 0.593, 6.379], [0.684, 1.939, 3.142], [1.245, 4.495, 12.622]], "Se": [[8.177, 2.129, 0.457], [5.804, 1.908, 12.076], [6.907, 6.098, 3.426], [4.841, 3.694, 0.678], [1.874, 0.006, 3.897], [5.753, 1.596, 3.691], [1.771, 4.871, 8.865], [10.382, 10.109, 14.122], [7.63, 11.38, 2.101], [11.467, 1.1, 14.098], [3.946, 5.748, 14.421], [13.061, 11.543, 7.146], [1.129, 6.748, 11.717], [11.485, 8.121, 7.259], [6.821, 4.857, 5.396], [4.781, 12.294, 12.428], [6.499, 8.387, 0.923], [13.595, 7.1, 1.604], [4.98, 8.37, 12.297], [10.18, 0.833, 6.726], [2.07, 11.508, 1.075], [12.207, 1.556, 9.561], [9.134, 2.945, 11.681], [9.462, 3.882, 8.327], [14.087, 8.703, 14.41], [0.2, 12.797, 3.832], [13.83, 0.379, 8.172], [3.452, 13.901, 11.26], [3.786, 0.351, 0.45], [7.857, 12.528, 8.824], [13.32, 12.434, 14.096], [13.566, 7.581, 12.417], [1.259, 9.407, 8.451], [4.382, 7.793, 5.323], [0.878, 11.214, 6.983], [11.089, 12.644, 2.373], [10.501, 8.882, 10.723], [10.508, 12.426, 4.628], [4.435, 9.336, 3.538], [9.129, 6.822, 12.937], [11.54, 2.378, 3.171], [10.507, 0.117, 8.991], [1.405, 1.248, 8.602], [8.121, 7.131, 7.537], [5.497, 12.391, 1.813], [3.748, 4.522, 10.086], [4.369, 11.892, 8.392], [4.67, 7.808, 8.791], [9.69, 11.159, 8.05], [2.681, 6.213, 4.971], [11.836, 4.859, 3.597], [8.025, 1.695, 4.215], [1.733, 3.184, 7.235], [6.745, 2.184, 7.928], [10.389, 10.102, 4.995], [13.138, 1.45, 4.484], [2.116, 10.19, 10.468], [0.196, 10.889, 11.684], [11.898, 8.204, 2.868], [2.88, 9.584, 14.478], [3.593, 4.606, 3.512], [10.97, 6.823, 14.4], [9.608, 12.294, 13.639], [13.689, 4.951, 4.951], [0.091, 1.287, 0.916], [13.47, 3.69, 12.491], [6.749, 9.857, 6.415], [3.394, 11.201, 4.53], [8.842, 5.394, 2.215], [12.982, 6.622, 8.245], [6.981, 5.53, 10.6], [1.037, 4.85, 0.51], [0.03, 0.358, 11.975], [10.897, 11.089, 10.048], [4.682, 0.989, 7.855], [10.385, 4.627, 6.262]]}}, "run_times": ["melt and quench on a learned NEP in LAMMPS, and an anneal on PET-MAD-S 1.6, 6 runs (100 atoms): 1,213 to 1,330 s each on 4 vCPUs (AMD EPYC).", "r²SCAN+rVV10 relaxation in VASP, 6 runs (100 atoms): 303 to 1,283 s each on 16 vCPUs (AMD EPYC, Intel Xeon).", "r²SCAN response to a field in VASP, with no result, 2 runs: 147 to 191 s each on 16 vCPUs (AMD EPYC).", "r²SCAN+rVV10 elastic constants in VASP, 6 runs (100 atoms): 637 to 1,432 s each on 16 vCPUs (AMD EPYC, Intel Xeon).", "HSE06 levels in VASP, 4 runs (100 atoms): 144 to 265 s each on 16 vCPUs (AMD EPYC, Intel Xeon).", "r²SCAN optical spectrum in VASP, 4 runs (100 atoms): 386 to 836 s each on 16 vCPUs (AMD EPYC, Intel Xeon).", "r²SCAN response to a field in VASP, 2 runs (100 atoms): 2,040 to 2,509 s each on 16 vCPUs (AMD EPYC).", "r²SCAN+rVV10 force constants in VASP, 2 runs (100 atoms): 446 to 578 s each on 16 vCPUs (AMD EPYC, Intel Xeon)."]}